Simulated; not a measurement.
{"formula": "Cs6Cl5F", "space_group": "C2/m", "property": "effective masses", "method": {"name": "r²SCAN+rVV10 without spin–orbit coupling or phonons, as the bare bands' conductivity masses, averaged over each edge's carriers at 300 K", "program": "The DFT code and BoltzTraP2 26.3.1", "known_error": "We have no test on bands as narrow as its holes', whose masses depend strongly on the functional, and whose real carriers often hop as small polarons, while in our tests the electrons' masses of 12 semiconductors were 8% off HSE06's."}, "notes": ["A carrier's mass is the harmonic mean over directions.", "The distance to the next band is the least at one k-point, among the states within 0.1 eV of the edge.", "Coordinates of k are in the reciprocal axes of the conventional cell.", "The remaining notes are on the crystal's structure and ground state.", "The gap of a halide in r²SCAN+rVV10 is typically 25 to 35% too narrow, by our tests."], "caution": "Some of these results are doubtful; see the notes after them.", "structure": {"cell": {"a": 8.288, "b": 14.347, "c": 8.253, "beta": 109.76}, "sites": [["Cs", "4i", 0.2763, 0, 0.7367], ["Cs", "8j", 0.2303, 0.3465, 0.7332], ["Cl", "2a", 0, 0, 0], ["Cl", "4g", 0, 0.3233, 0], ["Cl", "4h", 0, 0.1639, 0.5], ["F", "2d", 0, 0.5, 0.5]], "relaxed_in": "r²SCAN+rVV10", "starting_structure": "a calculated one from the Alexandria database"}, "values": {"electron_mass_mₑ": 0.42, "electron_density_of_states_mass_mₑ": 0.42, "effective_density_of_conduction_states_at_300_K_per_cm3": 6.7e+18, "conduction_bottom_at": "Γ", "distance_to_the_next_conduction_band_eV": 1.03, "hole_mass_mₑ": 5.1, "hole_masses_by_direction_mₑ": {"along [10−1]": 2.0, "along b": 18, "along [101]": 23}, "hole_density_of_states_mass_mₑ": 15, "effective_density_of_valence_states_at_300_K_per_cm3": 1.5e+21, "valence_top_at": "Γ", "distance_to_the_next_valence_band_eV": 0.0}, "ground_state": {"method": "r²SCAN+rVV10", "program": "dft", "energy_above_hull_meV_per_atom": 54, "magnetic_order": "none"}, "notes_on_the_results": {"notes": ["With spin–orbit coupling the valence top is at a point near k = (0.67, 0, −0.33), so the holes' masses may differ from these.", "The interpolation failed our checks on a uniform k-mesh of 125 points, so these masses are from one of 288, with any finer points near the band edges.", "A check of the slopes at some points suggests that the interpolation makes the holes about 9% too heavy."]}, "run_times": {"this_property": ["r²SCAN+rVV10 single point with band energies, 11 runs (12 atoms, 3×3×3 k-mesh): from 10 s (bands at 39 k-points) to 45 s (bands at 761 k-points) on 16 vCPUs (Intel Xeon), summing to 5.2 min.", "r²SCAN+rVV10 single point with band energies (12 atoms, 3×3×3 k-mesh, bands at 1 k-point): 6 s on 4 vCPUs (AMD EPYC).", "BoltzTraP2, band interpolation and Boltzmann transport (12 atoms, 14 bands, 547 irreducible k-points): 7 s on 4 vCPUs (AMD EPYC).", "BoltzTraP2, band interpolation and Boltzmann transport (12 atoms, 14 bands, 1,724 irreducible k-points): 2.4 min on 32 vCPUs (AMD EPYC).", "Together these used 2.7 vCPU-hours."]}}